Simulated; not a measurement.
{"formula": "Li2NbF6", "space_group": "P-31m", "property": "altermagnetism and spin splitting", "method": {"name": "r²SCAN", "program": "dft", "known_error": "Its classing of a given order agreed with a second analysis for all 137 antiferromagnets in our tests, so it is as sure as the calculated order and structure."}, "notes": ["These values belong to the calculated collinear order, which may well not be the real one, and another order would have others.", "In the calculated order, spins are opposed in half of the Nb–Nb pairs at 4.63 Å and in 2/3 at 4.91 Å. The real crystal's pattern can be another.", "The remaining notes are on the crystal's structure and ground state.", "r²SCAN can choose the wrong magnetic order, or give one to a crystal that really has none."], "caution": "The crystal's structure or ground state is in some doubt; see the notes after the results.", "values": {"is_altermagnet": false, "largest_spin_moment_within_a_sphere_μB": 0.5}, "structure": {"cell": {"a": 4.914, "c": 4.628}, "sites": [["Li", "2c", "1/3", "2/3", 0], ["Nb", "1b", 0, 0, 0.5], ["F", "6k", 0.3251, 0, 0.2429]], "relaxed_in": "r²SCAN", "starting_structure": "a measured one from the Crystallography Open Database"}, "ground_state": {"method": "r²SCAN", "program": "dft", "energy_above_hull_meV_per_atom": 2, "magnetic_order": "antiferromagnetic", "kind_of_order_is_decided_in_this_method": false}, "notes_on_the_results": {"notes": ["It isn't an altermagnet, since a translation takes one spin's atoms to the other's, which makes the two spins' bands the same at every k-point. None of the orders that were searched is one.", "The remaining notes are on the crystal's structure and ground state.", "The magnetic order is undecided, since the lowest states are too close to rank with confidence.", "In its magnetic order, a distortion strains the crystal by up to 1.5% and shifts atoms by up to 0.02 Å, which is averaged out in the structure that is given.", "Without a U, the gap in r²SCAN of a compound with moments on an open d shell can be several times too narrow."]}}